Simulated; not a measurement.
{"step": "the O vacancy + H₂ → 2 H on its cations", "site": "a vacancy of O", "place": "2.7 Å into the amorphous HfO₂ from interface 1, the upper (001) face of Si under HfO₂", "stack": "HfO₂ on Si(001)", "series": ["the reactions of one O vacancy (at O226, a vacancy of O) in a stack of HfO₂ on Si(001), by the reagent", "the step the O vacancy + H₂ → 2 H on its cations, at the O vacancy of amorphous HfO₂ in a stack of HfO₂ on Si(001), by its depth at interface 1, the upper (001) face of Si under HfO₂"], "model": "The clean cell has 237 atoms and is 10.9 × 10.9 Å in the plane. It repeats 17 Å of Si and 14 Å of amorphous HfO₂, with no vacuum. The cell is a periodic stack of 17 Å of Si(001), at its own r²SCAN lattice in the plane, and 14 Å of amorphous HfO₂, of about 10.0 g/cm³. The channel's two faces have 24 Si–O and 4 Si–H bonds, and 2 Si–Si between their own atoms. The film has just enough oxygen to close every shell. The learned potentials NEP89 and PET-MAD melted the film and cooled it over about 160 ps, with restraints that kept the faces' chosen bonds, the layers and a small dipole, and kept it from crystallising. It was chosen from several such quenches for a clean gap and a weak field in the channel, in r²SCAN. r²SCAN made and undid 24 defects in it, to let it settle, and relaxed its atoms and its period. A real interface has many local structures, and this is only one model.", "method": "Plane-wave PAW DFT in our DFT code, with waves that fade out about a cutoff of 510 eV and end at 561, the one k-point (¼, ¼, ¼) and 0.01 eV of Gaussian smearing. A model of springs sketched routes for this step, with its possible partners and the sides from which they meet. A learned potential followed those, and proposed 2 routes. The meta-GGA r²SCAN took a single point at each one's top, and relaxed the ends of each, with all atoms free in a fixed lattice. It ran a climbing-image nudged elastic band of five inner images on 1 of them. The screened hybrid HSE06 then relaxed that route's ends and band again. The values in the double range-separated hybrid HISS are single points on HSE06's structures. The values in r²SCAN+rVV10 and the GGA RPBE are single points on r²SCAN's structures. The periodic images of each stage's fitted dipole are removed by this study's own model of layered dielectrics. Every functional's start, top and end were solved with a search for lower electronic states. This is one step at one site of one model, and another mechanism can be lower. The energies have no vibrations, tunnelling or temperature.", "known_errors": "Against 10 measured activation energies of H₂'s reaction with dangling bonds and of the H's loss, with zero-point terms, HSE06 was 0.35 eV off on average (16% of their size). That missed our marks, but beat predicting no change between like cases. The others' mean misses were: HISS 0.36 eV (17%), r²SCAN 0.39 eV (18%). At the Si and Ge of a channel, its barriers counted from H₂ in the gas were on average 0.33 eV too low (21%), and its energies to free an H atom 0.48 eV too high (18%). Some of the measured barriers count from H₂ dissolved in the oxide, which could move that first error by 0.1 eV (6%) either way. Those are all in Si, SiGe, SiC or SiO₂, and no other material's, passivant's or step's energy was checked. In 162 cases drawn at random, a wider search from another seed found a top over 0.1 eV lower in r²SCAN for 11, by up to 1.05 eV (65% of its barrier). In 124 cases, VASP's r²SCAN barrier on the same structures differed by 0.01 eV on average (0.9%). A site alone was relaxed once from the clean stack's structure, with no search for lower forms. ", "notes": ["In HSE06 and r²SCAN the start reacted as it relaxed, so it was relaxed again with Hf224–H238, Hf166–H239 and Hf138–H238 held apart, at about a learned potential's distance. It is no minimum, and energies that count from it depend on that distance.", "In HSE06 and r²SCAN the start's H₂ is stretched, so it is bound to the site and not free.", "In HSE06 and r²SCAN the program warned that the band's barrier is doubtful.", "In HSE06 and r²SCAN no point of the path is higher than its start, which stands for the top."], "conventions": "The reaction energy is the end's less the start's. Each is this route's own local minimum, with the reactants or the products side by side, and their lowest form can lie well under it. Atoms keep their numbers in the clean stack, but for added ones and the site's own H, which follow those, and z runs across the layers. Each near atom is given in one periodic image, so a bond may cross the cell's edge. An IAO charge is an atom's charge in our DFT code's intrinsic atomic orbitals.", "bonds_in_HSE06": {"broken": ["H238–H239"], "formed": ["Hf141–H238", "Hf166–H239", "Hf224–H238", "Hf224–H239"]}, "barrier_eV": {"HSE06": 0.0, "HISS": 0.0, "r²SCAN": 0.0, "r²SCAN+rVV10": 0.0, "RPBE": 0.0}, "reverse_barrier_eV": {"HSE06": 2.06, "HISS": 2.21, "r²SCAN": 2.09, "r²SCAN+rVV10": 2.07, "RPBE": 1.94}, "reaction_energy_eV": {"HSE06": -2.06, "HISS": -2.21, "r²SCAN": -2.09, "r²SCAN+rVV10": -2.07, "RPBE": -1.94}, "eV over the neutral site alone and H₂ in the gas": {"start": {"HSE06": 0.65, "HISS": 0.65, "r²SCAN": 0.57, "r²SCAN+rVV10": 0.47, "RPBE": 0.94}, "top": {"HSE06": 0.65, "HISS": 0.65, "r²SCAN": 0.57, "r²SCAN+rVV10": 0.47, "RPBE": 0.94}, "end": {"HSE06": -1.41, "HISS": -1.56, "r²SCAN": -1.52, "r²SCAN+rVV10": -1.6, "RPBE": -1.0}}, "agreement_of_the_functionals": {"spread_of_the_barrier": "0.00 eV, where HSE06's barrier is 0.00 eV", "all_give_the_reaction_energy_one_sign": true}, "paths": {"HSE06": {"distance_along_it_angstrom": [0.0, 0.81, 1.73, 2.6, 3.38, 4.18, 5.11], "uncorrected_energy_eV": [0.0, -0.22, -1.13, -1.52, -1.86, -1.99, -2.06], "lengths_angstrom": {"Hf138–H238": [2.3, 1.98, 1.96, 2.1, 2.65, 3.16, 3.41], "Hf141–H238": [3.87, 3.56, 3.32, 2.73, 2.23, 2.12, 2.15], "Hf166–H239": [2.77, 2.36, 2.03, 2.01, 2.01, 2.03, 2.07], "Hf224–H238": [3.55, 3.34, 3.26, 2.56, 2.04, 1.94, 1.95], "Hf224–H239": [2.8, 2.37, 2.19, 2.22, 2.16, 2.16, 2.15], "H238–H239": [0.81, 1.22, 1.99, 1.93, 1.98, 2.11, 2.25]}}, "r²SCAN": {"distance_along_it_angstrom": [0.0, 0.85, 1.6, 2.6, 3.34, 4.27, 5.05], "uncorrected_energy_eV": [0.0, -0.36, -1.06, -1.48, -1.81, -2.0, -2.09], "lengths_angstrom": {"Hf138–H238": [2.3, 1.99, 1.96, 2.08, 2.58, 3.18, 3.44], "Hf141–H238": [3.89, 3.62, 3.48, 2.87, 2.36, 2.13, 2.16], "Hf166–H239": [2.77, 2.29, 2.04, 2.0, 2.0, 2.03, 2.06], "Hf224–H238": [3.55, 3.36, 3.36, 2.56, 2.03, 1.93, 1.94], "Hf224–H239": [2.79, 2.32, 2.17, 2.22, 2.18, 2.16, 2.16], "H238–H239": [0.81, 1.33, 2.0, 1.92, 1.96, 2.12, 2.26]}}}, "hydrogen's_vibrations_in_r²SCAN": {"moving_atoms_with_all_others_held": ["H238", "H239"], "harmonic_modes_per_cm": {"start": [323, 522, 750, 892, 1272, 3106], "top": [323, 522, 750, 892, 1272, 3106], "end": [644, 764, 1036, 1181, 1283, 1493], "H₂ in the gas": [4437]}, "zero_point_energy_to_add_eV": {"barrier": {"H": 0.0, "D": 0.0}, "top_over_H₂_in_the_gas": {"H": 0.15, "D": 0.11}, "reverse_barrier": {"H": 0.029, "D": 0.02}, "reaction_energy": {"H": -0.029, "D": -0.02}}}, "electrons_in_HSE06": {"gap of Si, eV": 1.13, "start": {"iao_charges": {"H238": -0.03, "H239": -0.03, "Hf224": 1.35, "Hf166": 1.36, "Hf138": 1.31}, "localised orbitals over the valence edge of Si": [{"eV": 0.53, "spin": "both", "filling": 1.0, "largest_shares": {"H239": 0.18, "Hf166": 0.15, "Hf224": 0.11, "Hf138": 0.1}}]}, "top": {"iao_charges": {"H238": -0.03, "H239": -0.03, "Hf224": 1.35, "Hf166": 1.36, "Hf138": 1.31}, "localised orbitals over the valence edge of Si": [{"eV": 0.53, "spin": "both", "filling": 1.0, "largest_shares": {"H239": 0.18, "Hf166": 0.15, "Hf224": 0.11, "Hf138": 0.1}}]}, "end": {"iao_charges": {"H238": -0.31, "H239": -0.31, "Hf224": 1.37, "Hf166": 1.52, "Hf138": 1.51}}}, "ends_in_HSE06": {"start": [{"atom": "H238", "bonds_angstrom": {"H239": 0.807}}, {"atom": "H239", "bonds_angstrom": {"H238": 0.807, "Hf138": 2.187}, "bond_angles_degrees": [87.8]}, {"atom": "Hf224", "bonds_angstrom": {"O164": 2.023, "O150": 2.033, "O132": 2.034, "O192": 2.071, "O112": 2.17}}, {"atom": "Hf166", "bonds_angstrom": {"O219": 2.052, "O139": 2.053, "O229": 2.132, "O132": 2.175, "O177": 2.181, "O178": 2.538}}, {"atom": "Hf138", "bonds_angstrom": {"O177": 2.04, "O144": 2.046, "O200": 2.058, "H239": 2.187, "O214": 2.234, "O189": 2.3, "O109": 2.82}}], "end": [{"atom": "H238", "bonds_angstrom": {"Hf224": 1.945, "Hf141": 2.153}, "bond_angles_degrees": [106.3]}, {"atom": "H239", "bonds_angstrom": {"Hf166": 2.065, "Hf224": 2.154, "Hf138": 2.257}, "bond_angles_degrees": [105.2, 110.2, 144.3]}, {"atom": "Hf224", "bonds_angstrom": {"H238": 1.945, "O164": 2.063, "O150": 2.069, "O132": 2.092, "O192": 2.095, "H239": 2.154, "O112": 2.225}}, {"atom": "Hf166", "bonds_angstrom": {"O219": 2.032, "O139": 2.04, "H239": 2.065, "O229": 2.158, "O132": 2.168, "O177": 2.181, "O178": 2.509}}, {"atom": "Hf138", "bonds_angstrom": {"O144": 2.01, "O177": 2.057, "O200": 2.064, "O214": 2.193, "O189": 2.254, "H239": 2.257, "O109": 2.403}}]}, "near_atoms_in_HSE06_angstrom": {"start": {"H239": [0.0, 0.0, 0.0], "H238": [0.12, 0.57, -0.55], "Hf138": [-0.54, 1.59, 1.4], "O177": [1.49, 1.37, 1.3], "O109": [-2.29, 0.8, -0.66], "O112": [0.46, -2.44, -0.86], "O107": [2.17, -0.45, -1.58], "Hf166": [1.77, -0.67, 2.02], "Hf224": [-0.83, -2.52, 0.88], "Si101": [1.02, -1.53, -2.11], "O105": [-0.59, 2.58, -1.36], "Si98": [-1.66, 1.46, -2.01], "O189": [-2.37, 0.44, 2.18], "Si90": [-0.56, -0.2, -3.3], "O132": [0.98, -2.69, 1.79], "Hf141": [-3.5, -0.17, 0.59], "O164": [-2.81, -2.14, 0.68], "O200": [-0.45, 1.34, 3.44], "O139": [3.6, -0.68, 1.08], "O144": [-1.99, 3.01, 1.67], "O150": [-1.56, -2.38, 2.78], "O229": [0.78, -1.1, 3.86], "Hf148": [-1.26, -0.68, 3.85], "O214": [0.34, 3.47, 2.22], "O219": [2.86, 0.37, 3.41], "O192": [-0.57, -4.57, 0.73], "Hf171": [-2.82, 2.25, 3.45], "H111": [-2.33, -4.38, -0.82], "O178": [3.11, -2.56, 3.07]}, "top, those over 0.1 Å from the start": {}, "end, those over 0.1 Å from the start": {"H239": [-0.14, -0.53, 1.23], "H238": [-1.6, -1.1, -0.39], "Hf138": [-0.65, 1.66, 1.37], "O177": [1.37, 1.33, 1.19], "O109": [-2.15, 1.1, -0.42], "O112": [0.56, -2.52, -0.86], "Hf166": [1.8, -0.68, 1.92], "Hf224": [-0.93, -2.49, 0.8], "O105": [-0.42, 2.54, -1.36], "Si98": [-1.6, 1.51, -1.91], "O189": [-2.31, 0.36, 2.16], "Hf141": [-3.37, -0.31, 0.54], "O164": [-2.99, -2.41, 0.82], "O229": [0.76, -1.03, 3.78], "O219": [2.88, 0.35, 3.29]}}, "other_routes_in_r²SCAN": ["Its start relaxed to quite another structure."], "run_times": ["r²SCAN relaxation in our DFT code (237 atoms): 120 s on 16 vCPUs (AMD EPYC).", "r²SCAN single point with a search for lower states in our DFT code, 4 runs (236 to 238 atoms): 243 to 2,750 s each on 16 vCPUs (AMD EPYC, Intel Xeon).", "sketches of the reaction's routes from a model of springs: 5 s on 2 vCPUs (AMD EPYC).", "searches for saddles and their ends with a learned potential, and not DFT (238 atoms): 35 s on one shared H100.", "r²SCAN single point in our DFT code, 2 runs (238 atoms): 54 to 146 s each on 16 vCPUs (AMD EPYC 9755, AMD EPYC 9R45).", "r²SCAN relaxation of a reaction's end in our DFT code, 6 runs (236 to 238 atoms): 163 to 1,554 s each on 16 vCPUs (Intel Xeon).", "r²SCAN elastic band in our DFT code (238 atoms): 2,873 s on 16 vCPUs (Intel Xeon).", "HSE06 relaxation in our DFT code (237 atoms): 712 s on 16 vCPUs (AMD EPYC).", "HSE06 single point with a search for lower states in our DFT code, 4 runs (236 to 238 atoms): 1,194 to 3,057 s each on 32 vCPUs (AMD EPYC, Intel Xeon).", "HSE06 relaxation of a reaction's end in our DFT code, 4 runs (236 to 238 atoms): 1,034 to 6,109 s each on 16 vCPUs (Intel Xeon, Intel Xeon 6975P-C).", "HSE06 elastic band in our DFT code (238 atoms): 2,790 s on 32 vCPUs (AMD EPYC).", "HISS single point with a search for lower states in our DFT code, 4 runs (236 to 238 atoms): 1,365 to 2,142 s each on 32 vCPUs (AMD EPYC, Intel Xeon).", "RPBE single point with a search for lower states in our DFT code, 4 runs (236 to 238 atoms): 220 to 1,597 s each on 16 vCPUs (AMD EPYC, Intel Xeon).", "r²SCAN+rVV10 single point with a search for lower states in our DFT code, 4 runs (236 to 238 atoms): 211 to 832 s each on 16 vCPUs (AMD EPYC, Intel Xeon).", "r²SCAN displacements of hydrogen in our DFT code, 2 runs (238 atoms): 525 to 1,267 s each on 16 vCPUs (AMD EPYC, Intel Xeon)."]}